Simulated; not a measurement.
{"formula": "K2CoV2O7", "space_group": "P-42_1m", "property": "dielectric response", "method": {"name": "r²SCAN+U (U = 2.3 eV on Co and 1 eV on V) finite displacements for the vibrations and the Born charges, by forces and Berry phases, and HSE06 perturbation theory for the electronic permittivity, at 0 K, in its magnetic order", "program": "dft", "known_error": "In our tests of this method on magnetic insulators in which HSE06 gave a value, most of them with a U, the electronic permittivity was typically 5% from the measured one (12 crystals, whose mean errors reached 10%), and the static one typically 7% (15, many measured at room temperature, whose mean errors reached 21%)."}, "notes": ["Perturbation theory here doesn't take r²SCAN with spin, so the electronic permittivity is HSE06's, on the same structure.", "The indices and the reflectance, at normal incidence, hold well below the gap and above the vibrations, and the polarisability is by Clausius and Mossotti's relation. A single permittivity is a mean over directions, and the single index and the reflectance follow from the mean electronic permittivity. The principal indices are listed lowest first, and the birefringence is their spread.", "Tensors have x along a and y in the plane of a and b, and a Born tensor is that of the atom at its site's listed position, with a row for each direction of the field. An element's sites are numbered in the structure's order.", "The listed frequencies are harmonic, at Γ and transverse, with each degenerate set given once. Stability away from Γ wasn't calculated.", "The static permittivity is for a cell that keeps its shape, so it leaves out any part from a piezoelectric strain.", "The remaining notes are on the crystal's structure and ground state.", "In our tests on oxides, the gap in r²SCAN with a U missed measured ones by 0.5 eV on average, and was about as often too wide as too narrow.", "r²SCAN+U can choose the wrong magnetic order, or give one to a crystal that really has none."], "caution": "The crystal's structure or ground state is in some doubt; see the notes after the results.", "structure": {"cell": {"a": 8.454, "c": 5.577}, "sites": [["K", "4e", 0.1606, 0.6606, 0.4907], ["Co", "2a", 0, 0, 0], ["V", "4e", 0.3576, 0.8576, 0.0513], ["O", "2c", 0, 0.5, 0.8432], ["O", "4e", 0.3545, 0.8545, 0.756], ["O", "8f", 0.089, 0.1796, 0.8276]], "relaxed_in": "r²SCAN+U (U = 2.3 eV on Co and 1 eV on V)", "starting_structure": "a calculated one from the Materials Project"}, "values": {"static_permittivity": 6.48, "electronic_permittivity": 2.98, "ionic_permittivity": 3.5, "refractive_index": 1.73, "principal_refractive_indices": [1.599, 1.787, 1.787], "birefringence": 0.188, "reflectance_below_the_gap": 0.071, "electronic_polarisability_Å3_per_formula_unit": 18.9, "static_permittivity_tensor": [[7.11, 0, 0], [0, 7.11, 0], [0, 0, 5.21]], "electronic_permittivity_tensor": [[3.19, 0, 0], [0, 3.19, 0], [0, 0, 2.56]], "born_charges_e": [{"site": "K", "mean": 1.21, "tensor": [[1.07, 0.18, -0.09], [0.18, 1.07, -0.09], [0.05, 0.05, 1.49]]}, {"site": "Co", "mean": 2.25, "tensor": [[2.92, -0.19, 0], [0.19, 2.92, 0], [0, 0, 0.9]]}, {"site": "V", "mean": 3.52, "tensor": [[3.91, 0.17, -0.02], [0.17, 3.91, -0.02], [-0.09, -0.09, 2.72]]}, {"site": "O1", "mean": -2.11, "tensor": [[-2.72, 2.08, 0], [2.08, -2.72, 0], [0, 0, -0.89]]}, {"site": "O2", "mean": -1.27, "tensor": [[-0.75, -0.13, 0.05], [-0.13, -0.75, 0.05], [-0.02, -0.02, -2.32]]}, {"site": "O3", "mean": -1.76, "tensor": [[-1.21, -0.65, -0.2], [-0.7, -3.13, -0.56], [-0.11, -0.38, -0.95]]}], "infrared_active_frequencies_cm-1": [59, 87, 103, 109, 114, 128, 150, 153, 169, 175, 196, 222, 246, 265, 292, 340, 357, 369, 434, 462, 480, 531, 760, 815, 870, 871, 924, 935], "permittivity_that_each_adds": [0.01, 0.52, 0.07, 0.05, 0.41, 0.46, 0.07, 0.01, 0.1, 0.24, 0.17, 0.07, 0.04, 0.0, 0.16, 0.15, 0.0, 0.01, 0.07, 0.03, 0.0, 0.01, 0.44, 0.28, 0.02, 0.01, 0.0, 0.09], "other_optical_frequencies_cm-1": [60, 79, 93, 101, 111, 111, 121, 135, 183, 195, 225, 232, 315, 321, 345, 403, 403, 475, 521, 810, 871, 913, 936], "highest_polar_longitudinal_frequency_cm-1": 987}, "ground_state": {"method": "r²SCAN+U", "program": "dft", "energy_above_hull_meV_per_atom": 0, "magnetic_order": "ferromagnetic", "kind_of_order_is_decided_in_this_method": false}, "notes_on_the_results": {"notes": ["Of the 3.50 that the ions add to the mean permittivity, 0.52 comes from the vibration at 87 cm⁻¹ (kinetic energy 67% K, 18% O and 12% V), 0.46 from that at 128 cm⁻¹ (62% O and 25% Co) and 0.44 from that at 760 cm⁻¹ (76% O and 24% V). The polar vibrations' mean frequency, weighted by what each adds and taken over inverse squares, is 145 cm⁻¹.", "The lowest optical vibration's kinetic energy is 52% O, 17% K, 17% V and 14% Co, and the highest one's 75% O and 25% V.", "For comparison, the crystal was relaxed again and calculated wholly in PBEsol, with a U of 3.32 eV on Co and 2.4 eV on V. Its volume there is 0.7% smaller. Its gap on the k-mesh is then 2.50 eV. That gives a mean electronic permittivity of 3.39 and a static one of 7.39, with the lowest vibration at 53 cm⁻¹. That relaxation, and any run in PBEsol with phonons or Berry phases, count in this record's times, but not in its values.", "The remaining notes are on the crystal's structure and ground state.", "The magnetic order is undecided, since the lowest states are too close to rank with confidence."]}, "run_times": {"this_property": ["r²SCAN+U finite-difference Γ-point phonons with their ground state (24 atoms, 54 k-points, spin-polarised): 30 s on one H100 GPU.", "r²SCAN+U single point with Berry-phase polarisation, 20 runs (24 atoms, 96 k-points, spin-polarised): 81 s to 6.8 min each on 4 vCPUs, summing to 67 min.", "r²SCAN+U single point with Berry-phase polarisation, 3 runs (24 atoms, 96 k-points, spin-polarised): 5 to 6 s each on one H100 GPU, summing to 16 s.", "r²SCAN+U single point with Berry-phase polarisation (24 atoms, 96 k-points, spin-polarised): 32 s on 16 vCPUs (AMD EPYC 9R45).", "HSE06 single point (24 atoms, 16 k-points, spin-polarised): 2.2 min on 16 vCPUs (Intel Xeon 6975P-C).", "HSE06 DFPT permittivity and Born charges with their ground state (24 atoms, 16 k-points, further k-points of its own for the field's response, spin-polarised): 5.3 min on 32 vCPUs (AMD EPYC).", "PBEsol+U single point, 4 runs (24 atoms, spin-polarised): from 12 s (16 k-points, light settings) to 19 s (24 k-points) on 4 vCPUs (AMD EPYC), summing to 64 s.", "PBEsol+U single point (24 atoms, 175 k-points, spin-polarised): 23 s on 16 vCPUs (AMD EPYC).", "PBEsol+U search for the lowest filling of the orbitals, 2 runs (24 atoms, 8 k-points, spin-polarised, light settings): 14 to 59 s each on 4 vCPUs (AMD EPYC).", "PBEsol+U relaxation (24 atoms, 24 k-points, spin-polarised, 6 steps): 18 s on 16 vCPUs (AMD EPYC).", "PBEsol+U single point with band energies, 2 runs (24 atoms, 175 k-points, spin-polarised): 29 s (bands at 26 k-points) and 43 s (bands at 58 k-points) on 16 vCPUs (AMD EPYC).", "PBEsol+U DFPT Γ-point phonons, permittivity and Born charges with their ground state (24 atoms, 54 k-points, further k-points of its own for the field's response, spin-polarised): 8.4 min on 4 vCPUs (Intel Xeon 6975P-C).", "Together these used 9.2 vCPU-hours and 46 s of an H100."]}}